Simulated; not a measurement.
{"formula": "Nb3CoC", "space_group": "Cmcm", "property": "plasma frequency and Fermi velocity", "method": {"name": "r²SCAN", "program": "The DFT code and BoltzTraP2 26.3.1", "known_error": "In our tests on 28 metals, its plasma frequencies missed the measured ones by 13% in the median and were mostly too high, most of all in the magnets Fe and FeSn, at 1.7 and 2.6 times the measured."}, "notes": ["BoltzTraP2 interpolated the bands from 870 irreducible k-points. The sums over the Fermi surface are at 300 K, without spin–orbit coupling. The plasma frequency is Drude's, unscreened. All electrons are taken to have one mean free path λ, which isn't calculated. Correlations that make electrons heavier are left out.", "These are the figures of the magnetic order that is given, and can change much with that order.", "The remaining notes are on the crystal's structure and ground state.", "r²SCAN puts the magnetic metals Cr, Fe and Co too low in energy beside many of their compounds, so one that has been made can seem unstable, most of all where that element is among its competing phases.", "r²SCAN can give a metal moments that are too large, or that the real one lacks, and can choose the wrong order."], "structure": {"cell": {"a": 3.158, "b": 10.682, "c": 8.435}, "sites": [["Nb", "4c", 0, 0.0596, 0.25], ["Nb", "8f", 0, 0.3662, 0.0568], ["Co", "4c", 0, 0.7459, 0.25], ["C", "4a", 0, 0, 0]], "relaxed_in": "r²SCAN", "starting_structure": "a calculated one from the Alexandria database"}, "values": {"plasma_frequency_eV": 2.48, "rms_fermi_velocity_1e5_m_per_s": 2.25, "resistivity_times_mean_free_path_1e-16_ohm_m2": 19.9, "lowest_plasma_frequency_eV": 1.99, "highest_plasma_frequency_eV": 3.01, "resistivity_times_mean_free_path_along_best_axis_1e-16_ohm_m2": 13.2, "resistivity_times_mean_free_path_along_worst_axis_1e-16_ohm_m2": 35.2}, "ground_state": {"method": "r²SCAN", "program": "dft", "energy_above_hull_meV_per_atom": 49, "magnetic_order": "antiferromagnetic"}, "notes_on_the_results": {"notes": ["The plasma frequency is 3.01 eV along a, 2.32 along c and 1.99 along b, with a root mean square of 2.48. On their own k-mesh, these sums have 0.66 states per eV and atom at the Fermi level.", "The resistivity times λ is 13.2 × 10⁻¹⁶ Ω m² along a, 21.3 along c and 35.2 along b, with a harmonic mean of 19.9."]}, "run_times": {"this_property": ["r²SCAN single point with band energies, 9 runs (20 atoms, 324 k-points, spin-polarised): from 36 s (bands at 60 k-points) to 1.9 min (bands at 320 k-points) on 16 vCPUs (AMD EPYC), summing to 12 min.", "BoltzTraP2, band interpolation and Boltzmann transport, 4 runs (20 atoms, 26 bands): from 4 s (60 irreducible k-points) to 9 s (870 irreducible k-points) on 4 vCPUs (Intel Xeon), summing to 24 s.", "Together these used 3.2 vCPU-hours."]}}